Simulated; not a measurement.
{"formula": "(H3O)2KAlF6", "space_group": "Pa-3", "property": "band gap", "method": {"name": "HSE06, without phonons or spin–orbit coupling, but for the values that name the coupling", "program": "dft"}, "structure": {"cell": {"a": 8.602}, "sites": [["K", "4a", 0, 0, 0], ["Al", "4b", 0.5, 0.5, 0.5], ["O", "8c", 0.1934, 0.1934, 0.1934], ["H", "24d", 0.1375, 0.2017, 0.6993], ["F", "24d", 0.0491, 0.0606, 0.6959]], "relaxed_in": "r²SCAN", "starting_structure": "a measured one from the Crystallography Open Database"}, "values": {"band_gap_eV": 9.35, "gap_type": "indirect, but nearly direct", "valence_top_at": "R", "conduction_bottom_at": "Γ", "least_direct_gap_eV": 9.37, "least_direct_gap_at": "Γ", "band_gap_with_spin_orbit_eV": 9.33}, "ground_state": {"method": "r²SCAN", "program": "dft", "energy_above_hull_meV_per_atom": 0, "band_gap_eV": 7.91, "magnetic_order": "none"}, "notes_on_the_results": {"notes": ["The gap with spin–orbit coupling is HSE06's, less the 0.02 eV that the coupling takes from the gap in r²SCAN on this structure."], "on_the_method": {"known_error": "In our tests on 19 crystals other than halides to which it gave over 6 eV, HSE06 missed the measured gap, mostly an edge of absorption, by 0.65 eV on average, and was usually too narrow."}}, "run_times": {"this_property": ["HSE06 single point with band energies (64 atoms, 3×3×3 k-mesh, bands at 4 k-points): 32 s on 32 vCPUs (AMD EPYC).", "r²SCAN+SOC single point with band energies (64 atoms, 3×3×3 k-mesh, with a search for the band edges over many further k-points): 24 s on 16 vCPUs (AMD EPYC).", "Together these used 23 vCPU-minutes.", "Of these, the runs added for a study of the band edges with spin–orbit coupling (methods run: r²SCAN+SOC) used 6.4 vCPU-minutes.", "A calculation may also rest on runs that weren't added for it."]}}